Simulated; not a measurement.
{"property": "hyperfine couplings of a paramagnetic defect, as ESR and ENDOR would see them", "host": "rutile SnO₂", "formula": "SnO2", "defect": "In on a site of Sn next to Sb on a site of Sn", "symbol": "In_Sn–Sb_Sn", "charge": 1, "spin_S": "1/2", "method": "Every coupling is calculated by DFT, and not measured, in the plane-wave PAW program VASP 6.6.1 (a patched build), with the tensors as in Szász, Hornos, Marsman and Gali (Phys. Rev. B 88, 075202). Each is under its method's name: the screened hybrid HSE06; DD-PBE0, an unscreened hybrid with a share of 1/ε∞ = 0.243 of exact exchange (with ε∞ from r²SCAN in our DFT code); the meta-GGA r²SCAN; or the GGA PBEsol. With less exact exchange a trapped carrier tends to spread further. The cell has 120 sites, on r²SCAN's lattice from our DFT code, with the Γ point alone, a cutoff of 400 eV and the PAW files In_d, O, Sb_d_GW and Sn_d_GW. The starting structure and the spin came from an earlier search over sites, shapes and spins, in r²SCAN and HSE06 in our DFT code. HSE06 relaxed it at that spin, aiming at forces under 0.05 eV/Å. Each method was then made self-consistent at that one structure and spin, from HSE06's orbitals. The contact term includes VASP's perturbative term for the core's polarisation at O, which VASP finds with a GGA's potential in every method. It leaves out the frozen core's polarisation at In, Sb and Sn. The calculation is scalar-relativistic, with no spin–orbit coupling, and so has no g shift and no orbital term. It has no vibrations either. Nuclear spins, moments and abundances are from EasySpin's table, after Stone (IAEA INDC(NDS)-0658 and 0650).", "lab_check": "For nuclei other than transition-metal guests' own, the method passed its check against 73 measured couplings of 45 centres: HSE06's median error in a coupling's size was 7%, with 65 within 30%. DD-PBE0's was 7%, r²SCAN's 10% and PBEsol's 19%. HSE06's median error in 16 measured quadrupole couplings' sizes was 8%, and 58 of 71 centres had the point group of their source's model. Signs weren't checked, and many of the measured values were read from abstracts or from others' tables. Another 8 measured centres have no finished calculation.", "known_error": "In tests in HSE06 on a few centres, the largest coupling of the atom with the most spin changed by up to 7% in a cell twice as large (5 centres, in SiC, AlN, Si₃N₄ and HfO₂), by up to 3% with a higher cutoff and finer grids (9 centres), and by under 1% when relaxed further (10). In the first two of those tests, weaker couplings changed by up to 11% and 6%. All of those were at the Γ point. For five more centres in smaller cells of InGaZnO₄, In₂O₃ and ZnO, three of them at a mean-value point, the higher cutoff and finer grids changed none by over 4%. In narrower gaps the spin reaches further, and the errors are larger: for Se⁺ in Si, in PBEsol, 512 sites on a mesh changed the nearest Si's coupling by about 20%, and a weaker one by over a factor of two. Each PAW file was tested on a few small radicals or free ions, against all-electron X2C in PySCF in the same functional, with the coupling's operator by our own code. Each isotope below has VASP's error in a for the worst test with s-like spin, and for the worst with pure p or d spin, whose a comes from polarisation alone, where there was such a test. Those errors are percentages of the all-electron HSE06 value, and a positive one lies on the side away from zero. With p or d spin, much of r²SCAN's and PBEsol's difference from HSE06 in a is this error in the core's treatment, so b and the atoms' spins compare the functionals more fairly. The field gradients weren't tested in that way. Quadrupole couplings of B, Zn, Ga, Ge and In may be somewhat off. Searching 61 defects again, with three times the random moves, found a lower state at 7 of their 183 stable charges (4%).", "definitions": "Couplings are for H = S·A·I, with the state's whole spin S, and include the sign of the isotope's magnetic moment. The isotropic part a is the contact term. The axial part b is half of the dipolar principal value of largest size, so an axial tensor has a + 2b along its axis and a − b across it. At g = 2, 28.0 MHz splits a line by 1 mT. Vzz is the electric field gradient's principal value of largest size, and η is |Vxx − Vyy|/|Vzz|. In the methods other than HSE06, b and Vzz are from the principal values whose axes lie nearest to HSE06's. An atom's spin is the net spin, in electrons, of all the space that is nearer to it than to any other atom, so a vacancy's is shared among its neighbours. The parts by angular momentum are those within its PAW sphere, which misses much of a diffuse orbital and can take in some of a neighbour's. Places are in Å from the defect's middle. They and the axes are in the Cartesian frame of the primitive cell below. A small v is a vacancy.", "structure_in_HSE06": {"in_words": "One In lies on a 6-fold site of Sn, with 6 O at 2.10 to 2.28 Å. One Sb lies on a 6-fold site of Sn, with 6 O at 1.96 to 2.01 Å. Those two atoms are 3.16 Å apart.", "atoms_as_element_x_y_z_spin": ["In -0.05 0.05 -1.58 0.00", "Sb 0.05 -0.05 1.58 0.00", "O 0.96 -0.95 0.09 0.00", "O -0.91 0.91 0.15 0.00", "O 0.95 -0.95 3.12 0.00", "O -0.86 0.86 3.12 0.00", "O 1.46 1.38 1.58 0.00", "O -1.37 -1.47 1.58 0.00", "O 1.54 1.43 -1.64 0.01", "O -1.41 -1.55 -1.64 0.01", "O -0.90 0.90 -3.31 0.00", "O 1.00 -1.00 -3.31 0.90"]}, "spin_on_all_atoms_by_element": {"HSE06": {"In": 0.0, "O": 1.02, "Sb": 0.0, "Sn": -0.02}, "DD-PBE0": {"In": 0.0, "O": 1.02, "Sb": 0.0, "Sn": -0.01}, "r²SCAN": {"In": -0.01, "O": 1.03, "Sb": 0.0, "Sn": -0.03}, "PBEsol": {"In": 0.0, "O": 1.03, "Sb": 0.0, "Sn": -0.03}}, "isotopes": {"¹¹⁵In": {"I": "9/2", "γ/2π_MHz/T": 9.386, "Q_barn": 0.77, "natural_abundance_percent": 95.71, "tests_on_radicals": {"with s-like spin": {"all_electron_a_in_HSE06_MHz": 3007, "VASP's_error_percent": {"HSE06": -3, "r²SCAN": 0, "PBEsol": 1}}, "with pure p spin": {"all_electron_a_in_HSE06_MHz": -489, "VASP's_error_percent": {"HSE06": -3, "r²SCAN": 2, "PBEsol": -2}}, "VASP's_error_in_b_in_HSE06_percent": 0}}, "¹²¹Sb": {"I": "5/2", "γ/2π_MHz/T": 10.255, "Q_barn": -0.543, "natural_abundance_percent": 57.21, "tests_on_radicals": {"with s-like spin": {"all_electron_a_in_HSE06_MHz": 2781, "VASP's_error_percent": {"HSE06": 3, "r²SCAN": -2, "PBEsol": 7}}, "with pure p spin": {"all_electron_a_in_HSE06_MHz": -213, "VASP's_error_percent": {"HSE06": 0, "r²SCAN": 128, "PBEsol": -37}}, "VASP's_error_in_b_in_HSE06_percent": 0}}, "¹⁷O": {"I": "5/2", "γ/2π_MHz/T": -5.774, "Q_barn": -0.0256, "natural_abundance_percent": 0.038, "tests_on_radicals": {"with s-like spin": {"all_electron_a_in_HSE06_MHz": -275, "VASP's_error_percent": {"HSE06": 3, "r²SCAN": 15, "PBEsol": 6}}, "with pure p spin": {"all_electron_a_in_HSE06_MHz": -58.8, "VASP's_error_percent": {"HSE06": 5, "r²SCAN": 69, "PBEsol": 19}}, "VASP's_error_in_b_in_HSE06_percent": 2}}, "¹¹⁹Sn": {"I": "1/2", "γ/2π_MHz/T": -15.966, "natural_abundance_percent": 8.59, "tests_on_radicals": {"with s-like spin": {"all_electron_a_in_HSE06_MHz": -4108, "VASP's_error_percent": {"HSE06": -2, "r²SCAN": -3, "PBEsol": 4}}, "with pure p spin": {"all_electron_a_in_HSE06_MHz": -1134, "VASP's_error_percent": {"HSE06": -9, "r²SCAN": -22, "PBEsol": 8}}, "VASP's_error_in_b_in_HSE06_percent": 0}}}, "about_the_shells": "No symmetry was imposed on the runs. The approximate point group has those of the crystal's operations that keep the nearby atoms within 0.07 Å (0.2 Å in a flexible network, if its bonds match), and the main spins and their couplings within 15%, in HSE06 or on a mesh if one was run. Spins and tensors are averaged over it, since the supercell and its k-point often have less symmetry than the defect. Where they split like nuclei by more than that, the group found is too low. A shell is the nuclei of one element that lie about as far from the defect's middle and whose principal values match within about 5% of the largest, by symmetry or by chance. Its values are their mean, and its place, neighbours and axis are those of one of them. Only the defect's own atoms, those with the most spin and the most strongly coupled are given, and none that lies nearly as close to the defect's image in the next cell. The values are for one frozen structure, whose spin can be gathered on fewer atoms than ESR finds. A real centre that hops or tunnels between like distortions shows their average, and one on another of the host's sites may differ.", "approximate_point_group": "Cs", "shells": [{"nucleus": "¹¹⁵In", "count": 1, "role": "the defect's own", "place_Å": "-0.05 0.05 -1.58", "from_the_nearest_atom_with_the_most_spin_Å": 2.28, "neighbours": "6 O at 2.10 to 2.28 Å", "spin_on_each_atom": {"HSE06": -0.004, "DD-PBE0": -0.004, "r²SCAN": -0.005, "PBEsol": -0.004}, "spin_in_its_sphere_in_HSE06": {"s": -0.002, "p": -0.004, "d": -0.001}, "isotropic_a_MHz": {"HSE06": -45.9, "DD-PBE0": -45.2, "r²SCAN": -53.2, "PBEsol": -53.5}, "axial_b_MHz": {"HSE06": -1.8, "DD-PBE0": -1.78, "r²SCAN": -1.75, "PBEsol": -1.15}, "principal_values_in_HSE06_MHz": [-49.5, -45.0, -43.3], "axis_of_b_in_HSE06": "-0.58 0.58 0.58", "quadrupole_coupling_eQVzz/h_MHz": {"HSE06": 215, "DD-PBE0": 214, "r²SCAN": 191, "PBEsol": 181}, "η_in_HSE06": 0.14}, {"nucleus": "¹²¹Sb", "count": 1, "role": "the defect's own", "place_Å": "0.05 -0.05 1.58", "from_the_nearest_atom_with_the_most_spin_Å": 5.08, "neighbours": "6 O at 1.96 to 2.01 Å", "spin_on_each_atom": {"HSE06": 0.0, "DD-PBE0": 0.0, "r²SCAN": 0.0, "PBEsol": 0.0}, "isotropic_a_MHz": {"HSE06": -0.15, "DD-PBE0": -0.18, "r²SCAN": -2.52, "PBEsol": -5.02}, "axial_b_MHz": {"HSE06": 0.14, "DD-PBE0": 0.14, "r²SCAN": 0.12, "PBEsol": 0.1}, "principal_values_in_HSE06_MHz": [-0.34, -0.25, 0.13], "axis_of_b_in_HSE06": "-0.05 0.05 1.00", "quadrupole_coupling_eQVzz/h_MHz": {"HSE06": 68.3, "DD-PBE0": 67.9, "r²SCAN": 59.2, "PBEsol": 57.1}, "η_in_HSE06": 0.48}, {"nucleus": "¹⁷O", "count": 1, "role": "the one with the most spin in HSE06", "place_Å": "1.00 -1.00 -3.31", "neighbours": "2 Sn at 2.15 to 2.17 Å and 1 In at 2.28 Å", "spin_on_each_atom": {"HSE06": 0.895, "DD-PBE0": 0.893, "r²SCAN": 0.645, "PBEsol": 0.425}, "spin_in_its_sphere_in_HSE06": {"s": 0.013, "p": 0.711}, "isotropic_a_MHz": {"HSE06": -52.1, "DD-PBE0": -51.5, "r²SCAN": -73.7, "PBEsol": -15.9}, "core's_part_of_a_in_HSE06_MHz": 113, "axial_b_MHz": {"HSE06": -131, "DD-PBE0": -131, "r²SCAN": -95.6, "PBEsol": -60.5}, "principal_values_in_HSE06_MHz": [-314, 79.4, 78.2], "axis_of_b_in_HSE06": "0.71 0.71 0.00", "quadrupole_coupling_eQVzz/h_MHz": {"HSE06": -13.5, "DD-PBE0": -13.5, "r²SCAN": -7.95, "PBEsol": -2.44}, "η_in_HSE06": 0.28}, {"nucleus": "¹¹⁹Sn", "count": 1, "place_Å": "2.52 -2.53 -3.23", "from_the_nearest_atom_with_the_most_spin_Å": 2.15, "neighbours": "6 O at 1.99 to 2.15 Å", "spin_on_each_atom": {"HSE06": -0.006, "DD-PBE0": -0.006, "r²SCAN": -0.007, "PBEsol": -0.005}, "spin_in_its_sphere_in_HSE06": {"s": -0.003, "p": -0.006, "d": -0.003, "f": 0.001}, "isotropic_a_MHz": {"HSE06": 115, "DD-PBE0": 115, "r²SCAN": 130, "PBEsol": 126}, "axial_b_MHz": {"HSE06": 4.53, "DD-PBE0": 4.47, "r²SCAN": 4.1, "PBEsol": 2.57}, "principal_values_in_HSE06_MHz": [124, 112, 108], "axis_of_b_in_HSE06": "0.71 -0.71 0.05"}, {"nucleus": "¹¹⁹Sn", "count": 1, "place_Å": "-0.04 0.04 -4.91", "from_the_nearest_atom_with_the_most_spin_Å": 2.17, "neighbours": "6 O at 2.01 to 2.17 Å", "spin_on_each_atom": {"HSE06": -0.006, "DD-PBE0": -0.006, "r²SCAN": -0.007, "PBEsol": -0.005}, "spin_in_its_sphere_in_HSE06": {"s": -0.003, "p": -0.006, "d": -0.003, "f": 0.001}, "isotropic_a_MHz": {"HSE06": 102, "DD-PBE0": 102, "r²SCAN": 120, "PBEsol": 126}, "axial_b_MHz": {"HSE06": 5.52, "DD-PBE0": 5.46, "r²SCAN": 4.84, "PBEsol": 3.12}, "principal_values_in_HSE06_MHz": [113, 100, 93.5], "axis_of_b_in_HSE06": "0.56 -0.56 0.62"}, {"nucleus": "¹¹⁹Sn", "count": 2, "place_Å": "-2.32 -2.44 -6.42", "from_the_nearest_atom_with_the_most_spin_Å": 4.77, "neighbours": "6 O at 2.05 to 2.08 Å", "spin_on_each_atom": {"HSE06": 0.0, "DD-PBE0": 0.0, "r²SCAN": -0.001, "PBEsol": -0.001}, "isotropic_a_MHz": {"HSE06": 16.9, "DD-PBE0": 16.7, "r²SCAN": 28.7, "PBEsol": 25.7}, "axial_b_MHz": {"HSE06": -0.87, "DD-PBE0": -0.88, "r²SCAN": -0.4, "PBEsol": -0.17}, "principal_values_in_HSE06_MHz": [17.8, 17.7, 15.2], "axis_of_b_in_HSE06": "0.57 0.46 0.69"}, {"nucleus": "¹¹⁹Sn", "count": 2, "place_Å": "2.42 2.34 -0.04", "from_the_nearest_atom_with_the_most_spin_Å": 4.88, "neighbours": "6 O at 2.04 to 2.12 Å", "spin_on_each_atom": {"HSE06": 0.0, "DD-PBE0": 0.0, "r²SCAN": 0.0, "PBEsol": -0.001}, "isotropic_a_MHz": {"HSE06": 12.6, "DD-PBE0": 12.4, "r²SCAN": 23.8, "PBEsol": 22.8}, "axial_b_MHz": {"HSE06": -0.66, "DD-PBE0": -0.67, "r²SCAN": -0.36, "PBEsol": -0.18}, "principal_values_in_HSE06_MHz": [13.3, 13.2, 11.3], "axis_of_b_in_HSE06": "0.44 0.57 0.69"}, {"nucleus": "¹¹⁹Sn", "count": 1, "place_Å": "2.42 -2.42 -6.43", "from_the_nearest_atom_with_the_most_spin_Å": 3.7, "neighbours": "6 O at 2.07 to 2.08 Å", "spin_on_each_atom": {"HSE06": 0.0, "DD-PBE0": 0.0, "r²SCAN": -0.001, "PBEsol": -0.001}, "isotropic_a_MHz": {"HSE06": 12.1, "DD-PBE0": 12.0, "r²SCAN": 24.6, "PBEsol": 27.0}, "axial_b_MHz": {"HSE06": -0.45, "DD-PBE0": -0.45, "r²SCAN": -0.39, "PBEsol": -0.27}, "principal_values_in_HSE06_MHz": [12.7, 12.4, 11.2], "axis_of_b_in_HSE06": "-0.45 0.45 0.77"}], "agreement_between_methods": {"about": "Each is against HSE06. The overlap is 1 − Σ|s − s′|/Σ(|s| + |s′|) over all atoms, and is 1 where their spins are the same. The counts and the mean are over the shells above that have a principal value of 5 MHz or more in HSE06, and the mean is of the changes' sizes, in the principal value whose axis lies nearest to that of HSE06's largest. DD-PBE0 has nearly HSE06's share of exact exchange in this host, so their agreement is little test.", "DD-PBE0": {"overlap_of_the_atoms'_spins": 1.0, "shells_with_the_same_sign_of_a": "7 of 7", "same_strongest_shell": true, "mean_change_in_the_largest_principal_value_percent": 1}, "r²SCAN": {"overlap_of_the_atoms'_spins": 0.75, "shells_with_the_same_sign_of_a": "7 of 7", "same_strongest_shell": true, "mean_change_in_the_largest_principal_value_percent": 43}, "PBEsol": {"overlap_of_the_atoms'_spins": 0.54, "shells_with_the_same_sign_of_a": "7 of 7", "same_strongest_shell": true, "mean_change_in_the_largest_principal_value_percent": 47}}, "host_crystal": {"space_group": "P4_2/mnm", "primitive_cell_Å": ["0.0000 0.0000 3.2007", "4.7596 0.0000 0.0000", "0.0000 4.7596 0.0000"], "supercell_matrix": [[-2, 2, -1], [2, -1, -2], [-2, -2, 1]], "nearest_image_Å": 12.4}, "run_times": ["a rough start in PBEsol or PBEsol+U, an HSE06 relaxation, and the couplings in HSE06 and then in the three other methods, in VASP (120 atoms): 5,494 s on 16 vCPUs (Intel Xeon)."]}